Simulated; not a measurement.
{"formula": "Ag2GeF7", "space_group": "C2/c", "property": "electronic permittivity and Born charges", "method": {"name": "HSE06 perturbation theory, with the ions held, on the structure from r²SCAN, in its magnetic order", "program": "dft", "known_error": "In our tests of HSE06 on 15 magnetic insulators, beside four in which it gave no value or didn't finish, the electronic permittivity was typically 6% from the measured one, and no crystal's mean error was much over 10%, except in two compounds of Eu, whose values were 20 and 51% too high, but no tested crystal had a moment on a 4d or 5d metal."}, "notes": ["The indices and the reflectance, at normal incidence, hold well below the gap and above the vibrations, and the polarisability is by Clausius and Mossotti's relation. A single permittivity is a mean over directions, and the single index and the reflectance follow from the mean electronic permittivity. The principal indices are listed lowest first, and the birefringence is their spread.", "Tensors have x along a and y in the plane of a and b, and a Born tensor is that of the atom at its site's listed position, with a row for each direction of the field. An element's sites are numbered in the structure's order.", "The remaining notes are on the crystal's structure and ground state.", "r²SCAN can choose the wrong magnetic order, or give one to a crystal that really has none."], "caution": "Some of these results are doubtful; see the notes after them.", "structure": {"cell": {"a": 9.23, "b": 8.053, "c": 9.446, "beta": 113.19}, "sites": [["Ag", "8f", 0.116, 0.1781, 0.1255], ["Ge", "4e", 0, 0.8117, 0.25], ["F", "4e", 0, 0.2857, 0.25], ["F", "8f", 0.0865, 0.026, 0.8951], ["F", "8f", 0.0986, 0.3388, 0.895], ["F", "8f", 0.1682, 0.179, 0.6989]], "relaxed_in": "r²SCAN", "starting_structure": "a calculated one from the Alexandria database"}, "values": {"electronic_permittivity": 3.06, "refractive_index": 1.75, "principal_refractive_indices": [1.43, 1.464, 2.235], "birefringence": 0.805, "reflectance_below_the_gap": 0.074, "electronic_polarisability_Å3_per_formula_unit": 15.7, "electronic_permittivity_tensor": [[4.01, 0, -1.35], [0, 2.04, 0], [-1.35, 0, 3.13]], "born_charges_e": [{"site": "Ag", "mean": 0.95, "tensor": [[0.25, 0.79, 0.99], [0.43, 1.48, 0.2], [0.96, -0.17, 1.12]]}, {"site": "Ge", "mean": 4.04, "tensor": [[4.75, 0, -0.8], [0, 3.15, 0], [-0.47, 0, 4.23]]}, {"site": "F1", "mean": 0.97, "tensor": [[2.46, 0, -2.02], [0, -0.55, 0], [-2.15, 0, 1.0]]}, {"site": "F2", "mean": -1.05, "tensor": [[-0.42, 0.55, 0.51], [-0.14, -1.15, 0.13], [-0.25, -0.39, -1.58]]}, {"site": "F3", "mean": -1.25, "tensor": [[-1.39, -0.3, 0.34], [-0.15, -0.85, -0.13], [0.28, -0.1, -1.52]]}, {"site": "F4", "mean": -1.16, "tensor": [[-2.05, -0.65, -0.43], [-0.24, -0.78, -0.18], [0.32, 0.16, -0.64]]}]}, "ground_state": {"method": "r²SCAN", "program": "dft", "energy_above_hull_meV_per_atom": 63, "magnetic_order": "antiferromagnetic", "kind_of_order_is_decided_in_this_method": false}, "notes_on_the_results": {"notes": ["Where the gap without exact exchange is narrow or closed, as it is here, HSE06's electronic permittivity can be far off.", "The structure's stability wasn't tested in HSE06. In r²SCAN a vibration at Γ is imaginary, at 30i cm⁻¹.", "The remaining notes are on the crystal's structure and ground state.", "The crystal's relaxation moved far from the starting structure.", "The magnetic order is undecided, since the lowest states are too close to rank with confidence.", "The gap depends on the order: in r²SCAN and on the same k-points, another state, with a net moment of 1.0 μB per formula unit, has a gap that is 0.12 eV narrower.", "Where a spin is spread over several atoms, as here, the gap in r²SCAN was typically about half of HSE06's in our tests."]}, "run_times": {"this_property": ["HSE06 single point (20 atoms, 30 k-points, spin-polarised): 61 s on 16 vCPUs (AMD EPYC).", "HSE06 DFPT permittivity and Born charges with their ground state (20 atoms, 30 k-points, spin-polarised): 83 min on 32 vCPUs (AMD EPYC).", "Together these used 45 vCPU-hours."]}}